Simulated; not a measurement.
{"formula": "Rb2ZrS3", "space_group": "Cmcm", "property": "orbital make-up of the electronic states", "method": {"name": "r²SCAN+rVV10, with Löwdin's projections of the states", "program": "our DFT code", "known_error": "In our tests on 61 crystals, our DFT code and VASP agreed within 0.05 eV on a centre and 1 point on a share nine times in ten, but another choice of orbitals often changes a share by 10 to 60% of itself, and typically moves a centre by 0.1 eV, or by 0.3 for an early metal's d and 0.7 for a metal's p."}, "notes": ["Our DFT code projects the states on free atoms' orbitals, made orthogonal by Löwdin's method, and our own script averages over energy, so counts and shares are approximate.", "A shell's centre is the mean energy of the middle 80% of its filled states, over all its element's atoms, and its marks are the means around their 10% and 90% points. Its count includes its share of the bonds, so a formally empty shell has one too.", "Energies are from the valence-band top, and states are counted down to −17 eV. A shell may have gaps between its marks, so its centre is a mean and needn't be a level. Weight in a distant band can pull a mark far out, and the centre too.", "The shares of the highest filled and the lowest empty state are means over any states that are degenerate with them. Those within 0.3 eV can differ, since a flatter band nearby can outweigh that state.", "The rest of the states lies in shells that aren't named, such as most elements' outer s, or in no orbital, as between the atoms. Most metals' empty p shells aren't projected on, so their neighbours' counts and shares take in part of that weight.", "These states are calculated without spin–orbit coupling, which would split Rb 4p.", "The remaining notes are on the crystal's structure and ground state.", "The gap in r²SCAN+rVV10 is typically 20 to 30% too narrow, by our tests."], "values": {"filled_shells": {"Rb 4p": {"electrons_per_atom": 6.0, "centre_eV": -10.36, "lower_mark_eV": -10.8, "upper_mark_eV": -10.2}, "Zr 4d": {"electrons_per_atom": 2.7, "centre_eV": null, "lower_mark_eV": null, "upper_mark_eV": -1.2}, "S 3p": {"electrons_per_atom": 4.9, "centre_eV": -1.61, "lower_mark_eV": -2.9, "upper_mark_eV": -0.5}}, "shares_within_0.3_eV_of_the_valence_band_top_percent": {"S 3p": 94, "Zr 4d": 3, "the rest": 2}, "shares_within_0.3_eV_of_the_conduction_band_bottom_percent": {"Zr 4d": 75, "S 3p": 12, "the rest": 13}, "shares_of_the_highest_filled_state_percent": {"S 3p": 97, "Zr 4d": 2, "the rest": 2}, "shares_of_the_lowest_empty_state_percent": {"Zr 4d": 75, "S 3p": 10, "the rest": 15}}, "structure": {"cell": {"a": 12.181, "b": 8.785, "c": 6.828}, "sites": [["Rb", "8g", 0.1573, 0.1635, 0.25], ["Zr", "4c", 0, 0.586, 0.25], ["S", "4c", 0, 0.8534, 0.25], ["S", "8e", 0.3595, 0, 0]], "relaxed_in": "r²SCAN+rVV10", "starting_structure": "a calculated one, made by putting other elements into a structure from the Materials Project or the Crystallography Open Database and relaxing it with the learned potential PET-OMat"}, "ground_state": {"method": "r²SCAN+rVV10", "program": "our DFT code", "energy_above_hull_meV_per_atom": 0, "magnetic_order": "none"}, "notes_on_the_results": {"notes": ["Part of Zr 4d lies far down, among the s bands, which pull its lower mark down to −8.9 eV, and can pull its centre too, which comes out at −2.58 eV, so neither is given as a value.", "The highest energy at which Rb 4p holds most of the states is −10.01 eV, and the next band begins 6.40 eV above that."]}, "run_times": {"this_property": ["Our DFT code, r²SCAN+rVV10 single point with density of states (12 atoms, 4×4×4 k-mesh, 8×8×8 k-mesh for the density of states): 18 s on 16 vCPUs (AMD EPYC)."]}}